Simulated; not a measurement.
{"formula": "Cu14AuZn", "space_group": "Amm2", "property": "electric field gradients and quadrupole couplings", "method": {"name": "r²SCAN", "program": "dft", "known_error": "These runs use's own PAW data, which differ from the ground state's."}, "notes": ["The gradients are for atoms at rest. Vzz is the tensor's principal value of largest size. A coupling is the size of eQVzz/h, for the isotope's tabulated quadrupole moment Q (Stone, IAEA, INDC(NDS)-0833, 2021). A site's number counts its element's sites in the structure's order.", "Spin–orbit coupling is left out, which can move the gradients at and beside Au. In our tests it moved some heavy elements' by next to nothing, and Bi's in Bi₂Se₃ by over half."], "caution": "Some of these results are doubtful; see the notes after them.", "structure": {"cell": {"a": 8.403, "b": 5.144, "c": 8.889}, "sites": [["Cu", "2a", 0, 0, 0], ["Cu", "2a", 0, 0, 0.4989], ["Cu", "4c", 0.2421, 0, 0.6633], ["Cu", "4c", 0.2474, 0, 0.1651], ["Cu", "4d", 0, 0.2483, 0.2486], ["Cu", "4e", 0.5, 0.2499, 0.583], ["Cu", "8f", 0.2414, 0.2469, 0.4174], ["Au", "2b", 0.5, 0, 0.8332], ["Zn", "2b", 0.5, 0, 0.3334]], "relaxed_in": "r²SCAN", "starting_structure": "a calculated one from the Alexandria database"}, "values": {"sites": {"Cu1": {"Vzz_1e21_V_per_m2": null}, "Cu2": {"Vzz_1e21_V_per_m2": -0.56, "asymmetry": 0.27, "isotope": "63Cu", "quadrupole_coupling_size_MHz": 2.96, "highest_NQR_line_MHz": 1.5}, "Cu3": {"Vzz_1e21_V_per_m2": -0.88, "asymmetry": 0.03, "isotope": "63Cu", "quadrupole_coupling_size_MHz": 4.66, "highest_NQR_line_MHz": 2.33}, "Cu4": {"Vzz_1e21_V_per_m2": 0.72, "asymmetry": 0.29, "isotope": "63Cu", "quadrupole_coupling_size_MHz": 3.84, "highest_NQR_line_MHz": 1.95}, "Cu5": {"Vzz_1e21_V_per_m2": null}, "Cu6": {"Vzz_1e21_V_per_m2": -2.24, "asymmetry": 0.67, "isotope": "63Cu", "quadrupole_coupling_size_MHz": 11.9, "highest_NQR_line_MHz": 6.38}, "Cu7": {"Vzz_1e21_V_per_m2": -1.19, "asymmetry": 0.55, "isotope": "63Cu", "quadrupole_coupling_size_MHz": 6.32, "highest_NQR_line_MHz": 3.32}, "Au": {"Vzz_1e21_V_per_m2": -5.58, "asymmetry": 0.44, "Vzz_axis": "along c", "isotope": "197Au", "quadrupole_coupling_size_MHz": 73.8, "highest_NQR_line_MHz": 38.0}, "Zn": {"Vzz_1e21_V_per_m2": -2.07, "asymmetry": 0.39, "isotope": "67Zn", "quadrupole_coupling_size_MHz": 6.12, "highest_NQR_line_MHz": 1.78}}}, "ground_state": {"method": "r²SCAN", "program": "dft", "energy_above_hull_meV_per_atom": 20, "magnetic_order": "none"}, "notes_on_the_results": {"notes": ["In 10²¹ V/m², Vzz comes out as +0.33 (asymmetry 0.30) at Cu1 and +0.22 (asymmetry 0.62) at Cu5. That isn't given as a value, since it changes much with the k-points.", "At Au, a coarser mesh of k-points changes the gradient by 15%.", "By Löwdin's projections in the DFT code, Au's d orbitals hold 9.73 electrons, and dxy + dx²−y² − (dxz + dyz)/2 − dz² is +0.01, with z along the axis of Vzz. These counts move charge from anions to cations, so they compare only between sites with like neighbours, and to about 0.03 electron. A positive imbalance makes Vzz more positive, but uneven p orbitals, which aren't counted, often outweigh it.", "The gradient at Au is less sure than the known error says. Those of linear gold(I) were 11 to 38% too small, and those of square-planar gold(III) up to 1.9 mm/s off, most of all where the measured one is near zero.", "At Cu2, Cu3, Cu4, Cu6, Cu7 and Zn, a coarser mesh of k-points may change the gradient by up to a quarter, or by 0.04 × 10²¹ V/m² where it is small."]}, "run_times": {"this_property": ["r²SCAN single point with electric field gradients (16 atoms, 1,080 k-points): 3.7 min on 4 vCPUs (Intel Xeon).", "r²SCAN single point with electric field gradients on a coarser k-mesh as a check (16 atoms, 500 k-points): 2.8 min on 4 vCPUs (Intel Xeon).", "r²SCAN single point (16 atoms, 1,080 k-points): 3.1 min on 16 vCPUs (Intel Xeon).", "Together these used 76 vCPU-minutes."]}}